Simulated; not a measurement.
{"title": "N₂H₄(g) → NH₂* + NH₂*, at an adatom and the nearest rest atom (bare Al and bare Al) on AlN(0001)-2×2 with Al adatoms", "sort": "dissociative adsorption", "process": "epitaxy on AlN from the vapour, or its doping, pretreatment or contamination", "equation": "N₂H₄(g) → NH₂* + NH₂*", "surface": "AlN(0001)-2×2 with Al adatoms: the face that ends in Al, with one adatom over a second-layer atom (the T4 site) and one rest atom in each 2×2 unit. It is clean. The site is an adatom and the nearest rest atom (Al and Al), which are bare. In the equation, * marks a group on the surface.", "molecules": ["hydrazine"], "series": [{"series": "dissociative adsorption, as the reaction changes (crystal: AlN; face: (0001)-2×2 with metal adatoms; cover of the other sites: none; at an adatom and the nearest rest atom (bare Al and bare Al))", "what_changes": "the reaction", "here": "N₂H₄(g) → NH₂* + NH₂*"}, {"series": "dissociative adsorption, as the crystal changes (reaction: N₂H₄(g) → NH₂* + NH₂*; face: (0001)-2×2 with metal adatoms; cover of the other sites: none; site: an adatom and the nearest rest atom)", "what_changes": "the crystal", "here": "AlN, at an adatom and the nearest rest atom (bare Al and bare Al)"}, {"series": "dissociative adsorption, as the face changes (reaction: N₂H₄(g) → NH₂* + NH₂*; crystal: AlN; cover of the other sites: none)", "what_changes": "the face", "here": "(0001)-2×2 with metal adatoms, at an adatom and the nearest rest atom (bare Al and bare Al)"}], "method": {"slab": "The slab has 8 atomic layers, and was built at the bulk's r²SCAN+rVV10 lattice constants. Its lowest two layers are held, as is the underside's ending of H on three dangling bonds in four and BF₃ on the fourth. The top's reconstruction and cover were chosen, and weren't tested against others. For this record DFT relaxed all but the 45 held atoms of the slab's 120 (Al₅₁B₃N₄₈H₉F₉), in a periodic cell of 10.75 by 10.75 Å at 120° (1.00 nm²) that is 27.5 Å high.", "dft": "Plane-wave PAW DFT in our DFT code, with a cutoff of 570 eV (around which the plane waves fade out), a 2×2 mesh of k-points shifted from Γ by 0.5 and 0.5 of a step, Gaussian smearing of 0.02 eV and a dipole correction. Each gas is one molecule in a box, at the same cutoff. Structures were converged on r²SCAN+rVV10's own forces, to 0.03 eV/Å unless a doubt says otherwise, by our optimiser, in which a learned potential only chooses the next point. Each energy is then a single point with a search for lower electronic states, magnetic ones included. The values in HSE06-D3(BJ), rev-vdW-DF2 and RPBE are such single points on r²SCAN+rVV10's structures, and not those methods' own minima or saddles. RPBE has no dispersion term, so can put a state that dispersion binds, as it does a large adsorbed molecule, far too high.", "search": "Paths were searched with the potential PET-MAD (PET-MAD-S 1.6, learned from r²SCAN without spin), with D3(BJ) added. From 2 choices of reacting atoms it relaxed 102 poses with the bonds half made, tried to climb from 8 of them to saddles, and drove the bonds from 10 other starts, and found 18 paths, repeats included. The choices were of these sorts: NH₂ goes to the Al adatom and NH₂ to the Al rest atom; NH₂ goes to the Al rest atom and NH₂ to the Al adatom. 3 of the lowest paths were then tried in DFT. The record gives one that runs downhill from the gas if there is one, and otherwise the lowest, preferring those without side reactions. Each saddle has a negative curvature in DFT, and was followed down on both sides. A lower path, or another reaction altogether, may exist. Any barrier between the gas and the path's start wasn't searched for in DFT.", "zero_point_terms": "They are harmonic, from the vibrations of 14 atoms at and around the reacting bonds, with all the others held. Each is for r²SCAN+rVV10's own states, and needn't suit a method whose value is between others.", "warnings": "The optimiser's points go through the program's interface for dynamics, which can warn of a trajectory's energy whenever the search jumps to an unrelated structure. A real change of electronic state at a given structure shows against its single point, and is then listed as a doubt."}, "known_errors": ["This sort of step missed our check against measurements. Against 3 measured activation energies of hydrides' and HCl's sticking on Si(001) and Ge(001), with zero-point terms added and the lowest of our mechanisms for each, r²SCAN+rVV10 was off by 0.33 eV on average (98% of their mean size), and too low in each. On the same structures the error was 0.26 eV (77%) in HSE06-D3(BJ), 0.21 eV (62%) in rev-vdW-DF2, 0.19 eV (57%) in RPBE. An apparent activation energy of sticking is only a rough measure of the saddle's energy from the gas.", "In 94 random steps of this kind, a second search with two to four times the tries found a path more than 0.1 eV lower, or one with no barrier, in 6, where barriers averaged 1.0 eV. Six slower ones hadn't ended, and neither search can find a mechanism that wasn't among its routes.", "On our structures, mostly of non-metals, VASP's single points repeated 133 of r²SCAN+rVV10's barriers to 0.008 eV on average (1% of their mean size), and 159 reaction energies to 0.012 eV (1%). A finer k-mesh moved such values by under 0.01 eV on average (under 1%), and by 0.17 eV at most.", "Energies are electronic ones, extrapolated to no smearing, with no zero-point, thermal or entropy terms and no spin–orbit coupling. They hold for this slab and coverage, and the slab's size wasn't varied for this case."], "doubts": ["Some of these results are doubtful; see the notes after them."], "reacting_bonds": {"site_and_mechanism": "NH₂ goes to the Al adatom and NH₂ to the Al rest atom", "bonds_to_form": ["N121–Al119", "N122–Al3"], "bonds_to_break": ["N121–N122"]}, "outcome": "One saddle was found on the path.", "values": [{"quantity": "barrier"}, {"quantity": "saddle's energy from the gas", "definition": "The energy of the saddle less that of the reactants apart. It's negative where the saddle lies below the gas's level.", "eV": {"r²SCAN+rVV10": -1.43, "HSE06-D3(BJ)": -1.16, "rev-vdW-DF2": -1.27, "RPBE": -0.62}, "agreement": "The slab's 3 methods with dispersion agree on the sign, and span 0.27 eV, or 19% of r²SCAN+rVV10's value. RPBE, without dispersion, has the same sign as r²SCAN+rVV10.", "zero_point_term_to_add_eV": {"r²SCAN+rVV10": -0.01}}, {"quantity": "reverse barrier"}, {"quantity": "adsorption energy, with the surface already a radical", "definition": "The energy of the adsorbed complex less that of the reactants apart. In that state the surface already has unpaired spins, so the gas isn't merely adsorbed. Only places near the reacting sites were searched.", "eV": {"r²SCAN+rVV10": -2.1, "HSE06-D3(BJ)": -2.05, "rev-vdW-DF2": -1.81, "RPBE": -1.06}, "agreement": "The slab's 3 methods with dispersion agree on the sign, and span 0.29 eV, or 14% of r²SCAN+rVV10's value. RPBE, without dispersion, has the same sign as r²SCAN+rVV10.", "zero_point_term_to_add_eV": {"r²SCAN+rVV10": 0.07}}, {"quantity": "reaction energy", "definition": "The energy of the path's end less that of the reactants apart. It's negative where the step releases energy. The product is the minimum in which this path ends, and may not be the lowest.", "eV": {"r²SCAN+rVV10": -5.04, "HSE06-D3(BJ)": -4.97, "rev-vdW-DF2": -4.7, "RPBE": -4.16}, "agreement": "The slab's 3 methods with dispersion agree on the sign, and span 0.34 eV, or 7% of r²SCAN+rVV10's value. RPBE, without dispersion, has the same sign as r²SCAN+rVV10.", "zero_point_term_to_add_eV": {"r²SCAN+rVV10": -0.04}}], "states": {"about": "All of these are r²SCAN+rVV10's, unless a key names another method. An atom's number is its place in the cell, and a bonded neighbour is any atom within about 1.3 times the sum of the covalent radii, which at a saddle can be a mere contact. Energies count from the surface before the step, with any arriving gas far away. An imaginary wavenumber is from DFT's curvature along a direction that the optimiser's model gave, so its size is a lower limit. Stiff vibrations are the harmonic ones above 1300 cm⁻¹, of the atoms around the reacting bonds alone. Bader's charges are left out where their basins were doubtful, and on a slab with covalent bonds between like atoms, where their signs can mislead. Löwdin's are on another scale, and are too positive by the electrons that their orbitals miss, as their mean shows. Atoms' moments are Hirshfeld's. A slab's gap and edges are those of the whole thin slab at its k-points, surface states and underside included, so they aren't the material's own. Those points omit Γ, so they can overstate even the slab's gap, and serve only to compare states. Where a molecule has no bound empty level, its LUMO is a state of its box. The dipole is the whole cell's, and is positive where its positive end is on top.", "in_order": [{"state": "the surface before the step", "is": "a minimum", "bonded_neighbours_Å": {"Al3": "N17 1.86, N13 1.86, N15 1.86", "Al119": "Al4 2.53, Al6 2.53, Al1 2.53"}, "loewdin_charges_e": {"Al3": 1.2, "Al119": -0.07, "mean of all atoms": 0.03}, "gap_eV": {"r²SCAN+rVV10": 1.52, "HSE06-D3(BJ)": 1.89}, "band_edges_from_the_vacuum_eV": {"r²SCAN+rVV10": {"highest_filled": -4.49, "lowest_empty": -2.97}, "HSE06-D3(BJ)": {"highest_filled": -4.64, "lowest_empty": -2.75}}, "dipole_e_Å": 0.71}, {"state": "the arriving gas", "is": "a molecule of N₂H₄", "lengths_Å": {"N121–N122": 1.43}, "stiff_vibrations_per_cm": [1305, 1338, 1673, 1688, 3439, 3453, 3548, 3554], "bonded_neighbours_Å": {"N121": "H125 1.01, H126 1.02, N122 1.43", "N122": "H123 1.01, H124 1.02, N121 1.43"}, "bader_charges_e": {"N121": -0.69, "N122": -0.69}, "loewdin_charges_e": {"N121": -0.51, "N122": -0.51, "mean of all atoms": 0.04}, "homo_lumo_gap_eV": {"r²SCAN+rVV10": 5.76, "HSE06-D3(BJ)": 6.3}}, {"state": "the adsorbed complex", "is": "a minimum off the path, the lowest that was found with the gas whole, which may lie at another site", "energy_eV": -2.1, "lengths_Å": {"N121–N122": 1.48, "N122–Al3": 2.05, "N121–Al1": 2.07}, "stiff_vibrations_per_cm": [1417, 1500, 1509, 3003, 3142, 3228, 3387], "bonded_neighbours_Å": {"Al1": "N16 1.85, N13 1.86, N23 1.88, N121 2.07", "Al3": "N15 1.88, N17 1.88, N13 1.88, N122 2.05", "N121": "H126 1.03, H125 1.03, N122 1.48, Al1 2.07", "N122": "H123 1.02, H124 1.04, N121 1.48, Al3 2.05"}, "loewdin_charges_e": {"Al1": 1.12, "Al3": 1.13, "N121": -0.4, "N122": -0.4, "mean of all atoms": 0.03}, "moments_muB": {"cell": 0.0, "Al119": 0.32, "Al8": -0.16}, "gap_eV": {"r²SCAN+rVV10": 0.82, "HSE06-D3(BJ)": 1.08}, "dipole_e_Å": 0.9, "other_bonds_since_the_reactants": "Al1–N121 and Al8–Al119 formed, and Al1–Al119 parted"}, {"state": "the path's start", "is": "a minimum", "energy_eV": -1.99, "lengths_Å": {"N121–Al119": 3.21, "N122–Al3": 2.02, "N121–N122": 1.45}}, {"state": "the saddle", "is": "a saddle", "energy_eV": -1.43, "lengths_Å": {"N121–Al119": 2.01, "N122–Al3": 2.0, "N121–N122": 1.73}, "angles_deg": {"N122–N121–Al119": 113, "N121–N122–Al3": 122}, "imaginary_wavenumber_per_cm": 875, "stiff_vibrations_per_cm": [1483, 1530, 3206, 3355, 3373, 3482], "bonded_neighbours_Å": {"Al3": "N17 1.89, N13 1.89, N15 1.92, N122 2.00", "Al119": "N121 2.01, Al6 2.54, Al1 2.57, Al4 2.99", "N121": "H126 1.02, H125 1.02, N122 1.73, Al119 2.01", "N122": "H124 1.03, H123 1.03, N121 1.73, Al3 2.00"}, "loewdin_charges_e": {"Al3": 1.12, "Al119": -0.04, "N121": -0.48, "N122": -0.49, "mean of all atoms": 0.03}, "moments_muB": {"cell": 0.0, "Al4": -0.3, "Al119": 0.25, "N122": 0.15}, "gap_eV": {"r²SCAN+rVV10": 0.65, "HSE06-D3(BJ)": 0.95}, "dipole_e_Å": 1.04}, {"state": "the path's end", "is": "a minimum", "energy_eV": -5.04, "lengths_Å": {"N121–Al119": 1.79, "N122–Al3": 1.91, "N121–N122": 3.2}, "stiff_vibrations_per_cm": [1532, 1559, 3373, 3445, 3578, 3660], "bonded_neighbours_Å": {"Al3": "N17 1.90, N13 1.90, N122 1.91, N15 1.93", "Al119": "N121 1.79, N122 2.00, Al1 2.64, Al6 2.64", "N121": "H125 1.01, H126 1.01, Al119 1.79", "N122": "H123 1.02, H124 1.02, Al3 1.91, Al119 2.00"}, "loewdin_charges_e": {"Al3": 1.12, "Al119": 0.55, "N121": -0.94, "N122": -0.83, "mean of all atoms": 0.03}, "gap_eV": {"r²SCAN+rVV10": 0.92, "HSE06-D3(BJ)": 1.32}, "dipole_e_Å": 0.64, "other_bonds_since_the_reactants": "Al119–N122 formed, and Al4–Al119 parted"}]}, "structures": {"about": "Positions in Å of the reacting groups and the atoms that hold them, with the vacuum along +z. The slab is periodic in its plane, so two bonded atoms may be printed a cell apart. The minima and saddles are r²SCAN+rVV10's.", "the path's start": "Al1 3.60 0.04 16.15; Al3 0.92 1.56 16.13; Al4 6.25 1.55 16.16; Al6 3.61 3.07 16.14; N13 1.79 -0.01 15.52; N15 -0.89 1.55 15.53; N17 1.80 3.12 15.52; Al119 4.47 1.57 17.97; N121 1.53 2.22 19.09; N122 0.77 1.44 18.13; H123 0.94 0.45 18.34; H124 -0.24 1.58 18.28; H125 1.61 3.16 18.69; H126 0.96 2.31 19.92", "the saddle": "Al1 3.61 0.08 16.16; Al3 0.93 1.55 16.13; Al4 6.18 1.55 16.13; Al6 3.62 3.04 16.13; N13 1.79 -0.01 15.50; N15 -0.90 1.55 15.54; N17 1.79 3.11 15.50; Al119 4.01 1.61 18.19; N121 2.24 1.89 19.11; N122 0.90 1.39 18.13; H123 0.84 0.38 18.34; H124 0.07 1.84 18.53; H125 2.05 2.89 19.17; H126 1.98 1.47 20.00", "the path's end": "Al1 3.58 0.05 16.25; Al3 0.91 1.55 16.16; Al4 6.23 1.55 15.71; Al6 3.58 3.05 16.25; N13 1.79 0.00 15.49; N15 -0.92 1.55 15.54; N17 1.79 3.10 15.50; Al119 3.16 1.55 18.38; N121 3.64 1.55 20.10; N122 1.19 1.55 18.05; H123 0.74 0.73 18.46; H124 0.74 2.37 18.46; H125 3.86 2.38 20.64; H126 3.85 0.73 20.65"}, "notes_on_the_results": {"doubts": ["In the adsorbed complex the surface's own atoms have moments of 0.8 μB in all, where they had almost none. So an electron has already passed, or a bond has opened, and any value that counts from that state isn't from the unreacted gas."]}, "run_times": ["relaxations with the learned potential PET-MAD and D3(BJ) (120 atoms): 37 s on 8 vCPUs (AMD EPYC).", "search for the step's paths with the learned potential PET-MAD and D3(BJ) (126 atoms): 1,240 s on 16 vCPUs (Intel Xeon).", "r²SCAN+rVV10 relaxation in our DFT code, with the learned potential PET-MAD choosing the steps, 5 runs (120 to 126 atoms): 107 to 1,092 s each on 16 vCPUs (AMD EPYC, Intel Xeon).", "r²SCAN+rVV10 single point in our DFT code, with a search for lower electronic states, 11 runs (120 to 126 atoms): 159 to 936 s each on 16 vCPUs (AMD EPYC, AMD EPYC 9755, Intel Xeon).", "r²SCAN+rVV10 relaxation of a molecule in our DFT code, with the learned potential PET-MAD choosing the steps (6 atoms): 15 s on 8 vCPUs (AMD EPYC).", "r²SCAN+rVV10 single point of a molecule in our DFT code, with a search for lower electronic states (6 atoms): 13 s on 8 vCPUs (AMD EPYC).", "r²SCAN+rVV10 search for saddles and their ends in our DFT code, with the learned potential PET-MAD choosing the steps, 2 runs (126 atoms): 2,922 to 11,533 s each on 16 vCPUs (Intel Xeon).", "rev-vdW-DF2 single point of a molecule in our DFT code, with a search for lower electronic states (6 atoms): 37 s on 8 vCPUs (Intel Xeon).", "RPBE single point of a molecule in our DFT code, with a search for lower electronic states (6 atoms): 21 s on 8 vCPUs (Intel Xeon).", "HSE06-D3(BJ) single point of a molecule in our DFT code, with a search for lower electronic states (6 atoms): 41 s on 8 vCPUs (Intel Xeon).", "rev-vdW-DF2 single point in our DFT code, with a search for lower electronic states (120 atoms): 75 s on 16 vCPUs (AMD EPYC).", "RPBE single point in our DFT code, with a search for lower electronic states (120 atoms): 62 s on 16 vCPUs (AMD EPYC).", "HSE06-D3(BJ) single point in our DFT code, with a search for lower electronic states (120 atoms): 38 s on one H100.", "rev-vdW-DF2 single points on 3 structures in our DFT code, with a search for lower electronic states (126 atoms): 707 s on 16 vCPUs (Intel Xeon 6975P-C).", "RPBE single points on 3 structures in our DFT code, with a search for lower electronic states (126 atoms): 635 s on 16 vCPUs (AMD EPYC 9755).", "HSE06-D3(BJ) single points on 3 structures in our DFT code, with a search for lower electronic states (126 atoms): 69 s on one H100.", "r²SCAN+rVV10 force constants by finite differences in our DFT code, 4 runs (120 to 126 atoms): 645 to 9,654 s each on 16 vCPUs (AMD EPYC, AMD EPYC 9755, Intel Xeon).", "r²SCAN+rVV10 force constants by finite differences in our DFT code (6 atoms): 208 s on 8 vCPUs (AMD EPYC 9755)."]}